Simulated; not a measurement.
{"formula": "Nb3Si2", "space_group": "P4/mbm", "property": "dilute substitutional solute", "of": {"solute": "Ga"}, "method": {"name": "r²SCAN supercell, relaxed in a fixed cell and corrected for its strain", "program": "dft", "known_error": "In pure non-magnetic metals, plain r²SCAN missed 22 measured heats of solution by 0.13 eV on average and up to 0.5, 32 changes of volume by 0.6 Å³ and up to 3.8, with transition metals' the worst, and 18 bindings with a vacancy by 0.07 eV and up to 0.2, and all three heats at saturation were 0.3 to 0.7 eV too high; no compound was checked."}, "notes": ["One atom of Ga took the place of one of Si or Nb in a supercell of 60 atoms that repeats every 9.5 Å, and the atoms were relaxed in the fixed cell. Each of three unlike sites was calculated.", "An element's sites are numbered in the order in which the structure lists them."], "values": {"replaces": "Si", "heat_of_solution_from_its_element_eV": 0.14, "chemical_potential_of_the_replaced_atom_for_that_heat_from_its_element_eV": -0.3, "heat_of_solution_at_saturation_eV": 0.28, "change_of_volume_Å3_per_solute_atom": 2.2}, "structure": {"cell": {"a": 6.732, "c": 3.502}, "sites": [["Nb", "2a", 0, 0, 0], ["Nb", "4h", 0.1718, 0.6718, 0.5], ["Si", "4g", 0.3729, 0.8729, 0]], "relaxed_in": "r²SCAN", "starting_structure": "a calculated one from the Materials Project"}, "ground_state": {"method": "r²SCAN", "program": "dft", "energy_above_hull_meV_per_atom": 16, "magnetic_order": "none"}, "notes_on_the_results": {"notes": ["Its heat of solution on Si is 0.14 eV, counted from α-Ga (space group Cmce). That is for the growth of the host that favours the solute most, with a chemical potential, counted from the element at 0 K, of −0.30 eV for Si, in equilibrium with solid NbSi₂ from the Materials Project and solid Nb₅Si₃ from the Materials Project. The heat would be 0.20 eV on Nb1 and 1.85 eV on Nb2, in the growth that favours each. At saturation the heat on Si is 0.28 eV, with chemical potentials, counted from the elements at 0 K, of −0.14 eV for Ga and −0.30 eV for Si, in equilibrium with solid NbSi₂ from the Materials Project and solid NbGaSi from Alexandria. That heat depends on how stable solid NbGaSi really is, for which only a predicted structure was used. The higher the heat at saturation, the less dissolves.", "With the Ga on Si, relaxing moves the nearest atoms: 1 Si by 0.01 Å outwards; 8 Nb by 0.03 Å outwards. The Ga stays on the site, and as nearest neighbours has 1 Si at 2.44 Å and 8 Nb at 2.63 to 2.72 Å. By the cell's stress and the host's bulk modulus, each atom of Ga would swell the crystal by 2.2 Å³, or 14% of a mean atom's volume. This state has no moments, and no run started with one on the solute.", "On Nb1 the Ga would change the volume by −3.5 Å³, and has 4 Si at 2.66 Å and 8 Nb at 3.04 Å. On Nb2 it would change the volume by +0.8 Å³, and has 6 Si at 2.55 to 2.73 Å and 4 Nb at 2.97 Å.", "No site between the atoms was calculated. Each cell was relaxed again after the Ga had been pushed 0.3 Å off its place, so that no symmetry could hold it. That gained no more than 0.02 eV. A lower form may still have been missed. Zero-point motion and the entropy of vibrations are left out."]}, "run_times": {"this_property": ["Choice of a supercell: 3 s on 16 vCPUs (AMD EPYC).", "r²SCAN single point (10 atoms, 900 k-points): 17 s on 4 vCPUs (AMD EPYC).", "r²SCAN single point, 2 runs (10 atoms, 900 k-points): 18 to 19 s each on 4 vCPUs (AMD EPYC).", "r²SCAN single point, 6 runs (60 atoms): from 25 s (3×3×3 k-mesh, spin-polarised) to 97 s (150 k-points) on 16 vCPUs (AMD EPYC), summing to 6.0 min.", "r²SCAN relaxation in a fixed cell, 9 runs (60 atoms, 3×3×3 k-mesh): from 10 s (4 steps) to 68 s (5 steps) on 16 vCPUs (AMD EPYC), summing to 5.7 min.", "Together these used 3.2 vCPU-hours.", "Its runs, timed or not, include those on the perfect crystal, but not any shared ones behind its elements' energies and its competing phases."]}}